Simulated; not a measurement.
{"series": "Crystals in Cmcm with 2 Ni, 2 Y and 4 X in the primitive cell: Hall coefficients", "what_changes": "the element X, and at times its site or the structure's type", "about": "These values are gathered from the members' own records, and the series may have further members that aren't given here. A pair of members is compared in the methods that have both. The methods disagree on it if two put it in opposite orders, each by more than any stated margin, and it's otherwise too close to tell if one is within that margin. Signs are counted likewise. A percentage is null where the mean size is within the margin. Agreement between methods doesn't show that they're right.", "quantities": [{"quantity": "the mean weak-field Hall coefficient at 295 K, for equal mean free paths, in 1e-10 m³/C", "methods_and_checks": ["Plane-wave PAW DFT, on perfect crystals at zero pressure, some of which may really be disordered, or stable only at another pressure or temperature. The main method is r²SCAN. Every method takes the main one's 0 K lattice. The transport is semiclassical, and the scattering isn't calculated: all states are assumed to have equal paths. The mean is a third of the Hall tensor's trace, and is negative for electrons. Our Hall coefficients missed their lab check, which was fixed beforehand for equal paths. In 15 nonmagnetic compounds at room temperature, two of them silicides and none an aluminide, the main method's differed from the measured ones by a median 59%, with one sign wrong, and 5 of 14 elements' signs were wrong too. For equal times the compounds' differed by 57%, with no sign wrong. With the phonons' own scattering they differed by 39%, with no sign wrong, in the 14 that gave a value. Most of the measurements are of films or were read off figures, and three doubtful ones were left out. Other studies of three of our worst misses, which we looked for only afterwards, differ from those used by up to tenfold and lie nearer to ours, so these figures may overstate our errors up to twofold."], "members": [{"member": "YNiAl2 (Cmcm)", "note": "In HSE06 the program warned of a possible lower state, with a gap or unpaired spins, though true metals can get that warning too. None was searched for. For a field along at least one axis, the Hall coefficient's sign depends on the scattering. In r²SCAN its ρλ differs 2.2-fold between directions, so a polycrystal's Hall coefficient can lie far from this mean.", "r²SCAN": 2.36, "PBEsol": 2.33, "LAK": 2.38, "HSE06": 2.41, "r²SCAN with spin–orbit coupling": 2.35}, {"member": "YNiGa2 (Cmcm)", "note": "In HSE06 the program warned of a possible lower state, with a gap or unpaired spins, though true metals can get that warning too. None was searched for. In r²SCAN its ρλ differs 2.1-fold between directions, so a polycrystal's Hall coefficient can lie far from this mean.", "r²SCAN": 2.44, "PBEsol": 2.46, "LAK": 2.44, "HSE06": 2.99, "r²SCAN with spin–orbit coupling": 2.39}, {"member": "YNiIn2 (Cmcm)", "note": "In HSE06 the program warned of a possible lower state, with a gap or unpaired spins, though true metals can get that warning too. None was searched for.", "r²SCAN": 3.59, "PBEsol": 3.67, "LAK": 3.33, "HSE06": 3.59, "r²SCAN with spin–orbit coupling": 3.51}], "agreement": {"margin": 0.05, "all methods": {"on_each_member's_sign": {"agree": 3, "disagree": 0}, "on_each_pair's_order": {"agree": 2, "disagree": 0, "too_close_to_tell": 1}}, "PBEsol against r²SCAN": {"on_each_member's_sign": {"agree": 3, "disagree": 0}, "on_each_pair's_order": {"agree": 3, "disagree": 0}, "mean_difference": 0.0233, "mean_absolute_difference_as_percent_of_the_mean_size": 1.5, "mean_absolute_difference_in_changes_between_members_as_percent_of_their_mean_size": 8.9}, "LAK against r²SCAN": {"on_each_member's_sign": {"agree": 3, "disagree": 0}, "on_each_pair's_order": {"agree": 3, "disagree": 0}, "mean_difference": -0.08, "mean_absolute_difference_as_percent_of_the_mean_size": 3.3, "mean_absolute_difference_in_changes_between_members_as_percent_of_their_mean_size": 22.8}, "HSE06 against r²SCAN": {"on_each_member's_sign": {"agree": 3, "disagree": 0}, "on_each_pair's_order": {"agree": 3, "disagree": 0}, "mean_difference": 0.2, "mean_absolute_difference_as_percent_of_the_mean_size": 7.2, "mean_absolute_difference_in_changes_between_members_as_percent_of_their_mean_size": 44.7}, "r²SCAN with spin–orbit coupling against r²SCAN": {"on_each_member's_sign": {"agree": 3, "disagree": 0}, "on_each_pair's_order": {"agree": 2, "disagree": 0, "too_close_to_tell": 1}, "mean_difference": -0.0467, "mean_absolute_difference_as_percent_of_the_mean_size": 1.7, "mean_absolute_difference_in_changes_between_members_as_percent_of_their_mean_size": 5.7}}}, {"quantity": "the mean weak-field Hall coefficient at 295 K, for equal relaxation times, in 1e-10 m³/C", "methods_and_checks": ["Plane-wave PAW DFT, on perfect crystals at zero pressure, some of which may really be disordered, or stable only at another pressure or temperature. The main method is r²SCAN. Every method takes the main one's 0 K lattice. The transport is semiclassical, and the scattering isn't calculated: all states are assumed to have equal times. The mean is a third of the Hall tensor's trace, and is negative for electrons. Our Hall coefficients missed their lab check, which was fixed beforehand for equal paths. In 15 nonmagnetic compounds at room temperature, two of them silicides and none an aluminide, the main method's differed from the measured ones by a median 59%, with one sign wrong, and 5 of 14 elements' signs were wrong too. For equal times the compounds' differed by 57%, with no sign wrong. With the phonons' own scattering they differed by 39%, with no sign wrong, in the 14 that gave a value. Most of the measurements are of films or were read off figures, and three doubtful ones were left out. Other studies of three of our worst misses, which we looked for only afterwards, differ from those used by up to tenfold and lie nearer to ours, so these figures may overstate our errors up to twofold."], "members": [{"member": "YNiAl2 (Cmcm)", "note": "In HSE06 the program warned of a possible lower state, with a gap or unpaired spins, though true metals can get that warning too. None was searched for. For a field along at least one axis, the Hall coefficient's sign depends on the scattering. In r²SCAN its ρλ differs 2.2-fold between directions, so a polycrystal's Hall coefficient can lie far from this mean.", "r²SCAN": 2.25, "PBEsol": 2.19, "LAK": 2.28, "HSE06": 2.1, "r²SCAN with spin–orbit coupling": 2.28}, {"member": "YNiGa2 (Cmcm)", "note": "In HSE06 the program warned of a possible lower state, with a gap or unpaired spins, though true metals can get that warning too. None was searched for. In r²SCAN its ρλ differs 2.1-fold between directions, so a polycrystal's Hall coefficient can lie far from this mean.", "r²SCAN": 2.46, "PBEsol": 2.38, "LAK": 2.52, "HSE06": 2.76, "r²SCAN with spin–orbit coupling": 2.5}, {"member": "YNiIn2 (Cmcm)", "note": "In HSE06 the program warned of a possible lower state, with a gap or unpaired spins, though true metals can get that warning too. None was searched for.", "r²SCAN": 3.11, "PBEsol": 2.72, "LAK": 2.81, "HSE06": 3.12, "r²SCAN with spin–orbit coupling": 3.09}], "agreement": {"margin": 0.05, "all methods": {"on_each_member's_sign": {"agree": 3, "disagree": 0}, "on_each_pair's_order": {"agree": 3, "disagree": 0}}, "PBEsol against r²SCAN": {"on_each_member's_sign": {"agree": 3, "disagree": 0}, "on_each_pair's_order": {"agree": 3, "disagree": 0}, "mean_difference": -0.177, "mean_absolute_difference_as_percent_of_the_mean_size": 6.8, "mean_absolute_difference_in_changes_between_members_as_percent_of_their_mean_size": 38.4}, "LAK against r²SCAN": {"on_each_member's_sign": {"agree": 3, "disagree": 0}, "on_each_pair's_order": {"agree": 3, "disagree": 0}, "mean_difference": -0.07, "mean_absolute_difference_as_percent_of_the_mean_size": 5.0, "mean_absolute_difference_in_changes_between_members_as_percent_of_their_mean_size": 41.9}, "HSE06 against r²SCAN": {"on_each_member's_sign": {"agree": 3, "disagree": 0}, "on_each_pair's_order": {"agree": 3, "disagree": 0}, "mean_difference": 0.0533, "mean_absolute_difference_as_percent_of_the_mean_size": 5.9, "mean_absolute_difference_in_changes_between_members_as_percent_of_their_mean_size": 52.3}, "r²SCAN with spin–orbit coupling against r²SCAN": {"on_each_member's_sign": {"agree": 3, "disagree": 0}, "on_each_pair's_order": {"agree": 3, "disagree": 0}, "mean_difference": 0.0167, "mean_absolute_difference_as_percent_of_the_mean_size": 1.2, "mean_absolute_difference_in_changes_between_members_as_percent_of_their_mean_size": 7.0}}}, {"quantity": "the transverse magnetoresistance at 295 K, in 10 T and for a path of 10 nm, in %", "methods_and_checks": ["Plane-wave PAW DFT, on perfect crystals at zero pressure, some of which may really be disordered, or stable only at another pressure or temperature. The main method is r²SCAN. Every method takes the main one's 0 K lattice. The transport is semiclassical, and the scattering isn't calculated: all states are assumed to have equal paths. It's a mean over three axes at right angles, and has no lab check."], "members": [{"member": "YNiAl2 (Cmcm)", "note": "In HSE06 the program warned of a possible lower state, with a gap or unpaired spins, though true metals can get that warning too. None was searched for.", "r²SCAN": 0.83, "PBEsol": 0.92, "LAK": 0.79, "HSE06": 0.9, "r²SCAN with spin–orbit coupling": 1.2}, {"member": "YNiGa2 (Cmcm)", "note": "In HSE06 the program warned of a possible lower state, with a gap or unpaired spins, though true metals can get that warning too. None was searched for.", "r²SCAN": 0.99, "PBEsol": 0.98, "LAK": 0.98, "HSE06": 1.3, "r²SCAN with spin–orbit coupling": 1.3}, {"member": "YNiIn2 (Cmcm)", "note": "In HSE06 the program warned of a possible lower state, with a gap or unpaired spins, though true metals can get that warning too. None was searched for.", "r²SCAN": 1.5, "PBEsol": 1.6, "LAK": 1.4, "HSE06": 1.9, "r²SCAN with spin–orbit coupling": 1.7}], "agreement": {"margin": 0.01, "all methods": {"on_each_member's_sign": {"agree": 3, "disagree": 0}, "on_each_pair's_order": {"agree": 3, "disagree": 0}}, "PBEsol against r²SCAN": {"on_each_member's_sign": {"agree": 3, "disagree": 0}, "on_each_pair's_order": {"agree": 3, "disagree": 0}, "mean_difference": 0.06, "mean_absolute_difference_as_percent_of_the_mean_size": 6.0, "mean_absolute_difference_in_changes_between_members_as_percent_of_their_mean_size": 16.4}, "LAK against r²SCAN": {"on_each_member's_sign": {"agree": 3, "disagree": 0}, "on_each_pair's_order": {"agree": 3, "disagree": 0}, "mean_difference": -0.05, "mean_absolute_difference_as_percent_of_the_mean_size": 4.5, "mean_absolute_difference_in_changes_between_members_as_percent_of_their_mean_size": 13.4}, "HSE06 against r²SCAN": {"on_each_member's_sign": {"agree": 3, "disagree": 0}, "on_each_pair's_order": {"agree": 3, "disagree": 0}, "mean_difference": 0.26, "mean_absolute_difference_as_percent_of_the_mean_size": 23.5, "mean_absolute_difference_in_changes_between_members_as_percent_of_their_mean_size": 49.3}, "r²SCAN with spin–orbit coupling against r²SCAN": {"on_each_member's_sign": {"agree": 3, "disagree": 0}, "on_each_pair's_order": {"agree": 3, "disagree": 0}, "mean_difference": 0.293, "mean_absolute_difference_as_percent_of_the_mean_size": 26.5, "mean_absolute_difference_in_changes_between_members_as_percent_of_their_mean_size": 25.4}}}]}